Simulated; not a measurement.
{"formula": "CeCoGa", "space_group": "C2/m", "property": "Bader charges", "method": {"name": "r²SCAN, with Bader's analysis of the density", "program": "our DFT code", "known_error": "In our tests on over 100 crystals, our DFT code's and VASP's mean charges of an element differed by 0.01 e in the median, and by about 0.3 e at most, in perchlorates, where our DFT code's match a calculation with all the electrons."}, "notes": ["A Bader charge is not an oxidation state: in a salt it's usually smaller, and in an alloy it also counts how the atoms share the space.", "Our own script averages the atoms' charges, and gives any maximum of the density on a bond between two like atoms of a non-metal or metalloid to those atoms.", "Electrons between the atoms, as in an electride, count as an atom's unless the density has a maximum there.", "The remaining notes are on the crystal's structure and ground state.", "r²SCAN leaves the 4f electron of trivalent Ce at the Fermi level, which can make an insulator a metal. A partly filled 4f shell has several states in r²SCAN, and a calculation can end in one that is up to 0.1 eV per atom above the lowest."], "caution": "The crystal's structure or ground state is in some doubt; see the notes after the results.", "values": {"mean_charges_e": {"Ce": 1.07, "Co": -0.65, "Ga": -0.42}, "mean_basin_volumes_Å3": {"Ce": 20.5, "Co": 15.0, "Ga": 19.0}}, "structure": {"cell": {"a": 11.196, "b": 4.409, "c": 4.667, "beta": 109.19}, "sites": [["Ce", "4i", 0.1292, 0, 0.3504], ["Co", "4i", 0.1878, 0, 0.8287], ["Ga", "4i", 0.4154, 0, 0.1673]], "relaxed_in": "r²SCAN", "starting_structure": "a calculated one from the Materials Project"}, "ground_state": {"method": "r²SCAN", "program": "our DFT code", "energy_above_hull_meV_per_atom": 0, "magnetic_order": "none"}, "notes_on_the_results": {"notes": ["The remaining notes are on the crystal's structure and ground state.", "Learned potentials relaxed some other structures of this formula and put them higher, and DFT didn't calculate them, so one may still be lower."]}, "run_times": {"this_property": ["Our DFT code, r²SCAN single point with Bader charges (6 atoms, 864 k-points): 93 s on 4 vCPUs (AMD EPYC)."]}}